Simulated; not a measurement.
{"material": "Nb2Te3", "space_group": "C2/m (12)", "method": "Plane-wave PAW DFT in our DFT code, on a perfect, fully ordered crystal, which may really be disordered, or stable only at another pressure or temperature. The main method, r²SCAN, relaxed it at 0 K within its space group, and searched its primitive cell for a lower electronic or magnetic state. Its Fermi surface is in r²SCAN, PBEsol, LAK (the meta-GGA of Lebeda, Aschebrock and Kümmel), HSE06 and r²SCAN with spin–orbit coupling, all from that structure and any moments, with no further search. Spin–orbit coupling is left out unless it's named. The interpolated bands were cut into sheets at a row of energies, for a thermal mean at 295 K, and Chambers's formula was summed over the electrons' semiclassical orbits on them, without magnetic breakdown. Except in any section on phonons, the scattering isn't calculated. Every state is assumed to have either the same mean free path λ or the same relaxation time, whose size then cancels from the weak-field Hall coefficient. In r²SCAN with spin–orbit coupling the sheets are the program's coarser ones, since the run with the usual ones failed. The Hall tensors for assumed scattering in r²SCAN with spin–orbit coupling, at 295 K, and any bands' parts of them, come instead from further runs, in which our own code summed the weak-field limit of Chambers's formula over the sheets' triangles, with no orbits. Those sheets were cut at the usual accuracy.", "definitions": "The Hall tensor R is that of E = (R B) × J, and is negative for electrons. Its mean is a third of its trace. The Hall density is 1/|eR|, from that mean, and counts the carriers only for a single round pocket. ρλ is the resistivity times an equal path, and its mean is that of the mean conductivity. The Hall mobility is the size of the mean R over the mean resistivity, so in an anisotropic metal it mixes directions. It's left out where the anisotropy is extreme, or puts it above the mobility for every choice of axes. The ballistic conductance is per area of the named plane. x lies along a, y in the plane of a and b, and z at right angles to both.", "tests": "Our tests, as shares of a Hall tensor's largest component (or of 0.5e-10 m³/C, if that is more), for assumed scattering: in the main method, finer meshes and sheets moved about 4,000 metals' tensors at 0 K by a median 0.3%, about one in 100 by over 10%, and the worst by 56%. Our own sum over the triangles stands in for the orbits where the usual sheets failed, where ρλ differs over tenfold between directions, or where the tensors at 0 and 295 K lie very far apart. In PBEsol, VASP with BoltzTraP2 repeated 131 cells of up to 8 atoms within a median 2.5% for equal paths and 5% for equal times, though a tenth were over about 20% off, and the worst 73%. The finer settings moved the mean transverse magnetoresistance at 100 T nm by a median 0.3% of itself and up to 20%, where it's over 0.001%. HSE06's k-mesh is twice as coarse as the others', and neither it nor the phonons' meshes were tested.", "lab_check": "Our Hall coefficients missed their lab check, which was fixed beforehand for equal paths. In 15 nonmagnetic compounds at room temperature, two of them silicides and none an aluminide, the main method's differed from the measured ones by a median 59%, with one sign wrong, and 5 of 14 elements' signs were wrong too. For equal times the compounds' differed by 57%, with no sign wrong. With the phonons' own scattering they differed by 39%, with no sign wrong, in the 14 that gave a value. Most of the measurements are of films or were read off figures, and three doubtful ones were left out. Other studies of three of our worst misses, which we looked for only afterwards, differ from those used by up to tenfold and lie nearer to ours, so these figures may overstate our errors up to twofold.", "series": ["The Nb–Te system: Hall coefficients"], "doubts": ["Dispersion may matter to its structure, and was left out, so any weakly bound layers or chains may lie too far apart.", "Some of these results are doubtful; see the notes after them."], "with_the_phonons'_scattering": "Its phonons weren't calculated, so its stability is unchecked too.", "Hall_coefficient_at_295_K_for_assumed_scattering_1e-10_m3_C": {"r²SCAN": {"equal_mean_free_paths": {"xx": -6.2, "xz": 0.843, "yy": 21.6, "zx": 2.79, "zz": -1.23, "mean": 4.71}, "equal_relaxation_times": {"xx": -1.53, "xz": 7.98, "yy": 14.9, "zx": 0.233, "zz": -16.2, "mean": -0.939}}, "PBEsol": {"equal_mean_free_paths": {"xx": -6.57, "xz": 3.16, "yy": 20.9, "zx": 4.82, "zz": -1.44, "mean": 4.3}, "equal_relaxation_times": {"xx": -1.3, "xz": 8.55, "yy": 15.4, "zx": 2.3, "zz": -13.7, "mean": 0.151}}, "LAK": {"equal_mean_free_paths": {"xx": -7.28, "xz": 0.934, "yy": 19.8, "zx": 2.26, "zz": -4.22, "mean": 2.76}, "equal_relaxation_times": {"xx": -3.78, "xz": 9.57, "yy": 6.59, "zx": -0.375, "zz": -22.1, "mean": -6.44}}, "HSE06": {"equal_mean_free_paths": {"xx": -7.86, "xz": 4.68, "yy": 3.65, "zx": 1.69, "zz": -13.8, "mean": -6.02}, "equal_relaxation_times": {"xx": 1.08, "xz": 19.8, "yy": -6.11, "zx": -5.31, "zz": -40.8, "mean": -15.3}}, "r²SCAN with spin–orbit coupling": {"equal_mean_free_paths": {"xx": -4.27, "xz": 4.3, "yy": 35.0, "zx": 0.908, "zz": -12.3, "mean": 6.17}, "equal_relaxation_times": {"xx": -21.6, "xz": 2.4, "yy": 8.99, "zx": -7.38, "zz": -47.6, "mean": -20.1}}}, "its_mean_for_equal_paths": {"sign": "The methods disagree on its sign.", "range_across_methods_1e-10_m3_C": 12.2, "as_percent_of_their_mean_size": 250.0, "equal_times_give_the_opposite_sign_in": ["r²SCAN", "LAK", "r²SCAN with spin–orbit coupling"]}, "from_that_mean": {"PBEsol": {"sign": "as of holes", "Hall_density_1e22_per_cm3": 1.45, "Hall_density_per_atom": 0.395, "Hall_mobility_for_each_nm_of_path_cm2_V_s": 0.907}, "HSE06": {"sign": "as of electrons", "Hall_density_1e22_per_cm3": 1.04, "Hall_density_per_atom": 0.282, "Hall_mobility_for_each_nm_of_path_cm2_V_s": 0.997}}, "by_band_in_r²SCAN_for_equal_paths": {"about": "The bands near the Fermi level, upwards in energy, but for those with next to no part. Two that a screw axis sticks together on a face of the zone count as one.", "bands": [{"percent_of_the_conductivity": 3.1, "part_of_the_mean_Hall_coefficient_1e-10_m3_C": 4.07}, {"percent_of_the_conductivity": 47.6, "part_of_the_mean_Hall_coefficient_1e-10_m3_C": 19.3}, {"percent_of_the_conductivity": 49.2, "part_of_the_mean_Hall_coefficient_1e-10_m3_C": -18.4}, {"percent_of_the_conductivity": 0.1, "part_of_the_mean_Hall_coefficient_1e-10_m3_C": -0.255}]}, "magnetoresistance": {"about": "The rise of the resistivity in a field, in % and to no finer than 0.001, for equal paths. It depends only on the field times the path. A mean is over fields and currents along x, y and z. These values have no lab check.", "transverse_mean": {"r²SCAN": {"100 T nm": 3.9, "1000 T nm": 92.0}, "PBEsol": {"100 T nm": 3.8, "1000 T nm": 89.0}, "LAK": {"100 T nm": 3.9, "1000 T nm": 92.0}, "HSE06": {"100 T nm": 3.8, "1000 T nm": 88.0}, "r²SCAN with spin–orbit coupling": {"100 T nm": 3.2, "1000 T nm": 94.0}}, "longitudinal_mean": {"r²SCAN": {"100 T nm": 2.4, "1000 T nm": 41.0}, "PBEsol": {"100 T nm": 2.4, "1000 T nm": 39.0}, "LAK": {"100 T nm": 2.4, "1000 T nm": 41.0}, "HSE06": {"100 T nm": 2.6, "1000 T nm": 42.0}, "r²SCAN with spin–orbit coupling": {"100 T nm": 1.7, "1000 T nm": 33.0}}, "in_r²SCAN_at_100_T_nm": {"field along x": {"current along x": 2.7, "current along y": 3.6, "current along z": 5.8}, "field along y": {"current along x": 2.2, "current along y": 0.94, "current along z": 3.1}, "field along z": {"current along x": 4.8, "current along y": 3.7, "current along z": 3.6}}}, "Fermi_surface": {"r²SCAN": {"rho_lambda_1e-16_ohm_m2": {"xx": 91.1, "xz": 39.0, "yy": 29.4, "zx": 39.0, "zz": 97.0, "mean": 50.3}, "mean_speed_1e5_m_s": 2.36, "ballistic_conductance_1e15_S_m2": {"(001)": 0.109, "(100)": 0.0862, "(010)": 0.204, "(110)": 0.2, "(101)": 0.0879, "(011)": 0.197, "(111)": 0.186}}, "PBEsol": {"rho_lambda_1e-16_ohm_m2": {"xx": 81.4, "xz": 33.4, "yy": 28.3, "zx": 33.4, "zz": 88.8, "mean": 47.5}, "mean_speed_1e5_m_s": 2.41, "ballistic_conductance_1e15_S_m2": {"(001)": 0.115, "(100)": 0.0938, "(010)": 0.214, "(110)": 0.209, "(101)": 0.0927, "(011)": 0.206, "(111)": 0.195}}, "LAK": {"rho_lambda_1e-16_ohm_m2": {"xx": 108.0, "xz": 46.9, "yy": 29.5, "zx": 46.9, "zz": 108.0, "mean": 52.8}, "mean_speed_1e5_m_s": 2.41, "ballistic_conductance_1e15_S_m2": {"(001)": 0.101, "(100)": 0.0774, "(010)": 0.201, "(110)": 0.197, "(101)": 0.0813, "(011)": 0.193, "(111)": 0.182}}, "HSE06": {"rho_lambda_1e-16_ohm_m2": {"xx": 154.0, "xz": 80.7, "yy": 32.6, "zx": 80.7, "zz": 144.0, "mean": 60.4}, "mean_speed_1e5_m_s": 2.73, "ballistic_conductance_1e15_S_m2": {"(001)": 0.0864, "(100)": 0.061, "(010)": 0.179, "(110)": 0.175, "(101)": 0.065, "(011)": 0.172, "(111)": 0.161}}, "r²SCAN with spin–orbit coupling": {"rho_lambda_1e-16_ohm_m2": {"xx": 114.0, "xz": 46.2, "yy": 38.5, "zx": 46.2, "zz": 140.0, "mean": 67.7}, "mean_speed_1e5_m_s": 2.1, "ballistic_conductance_1e15_S_m2": {"(001)": 0.0748, "(100)": 0.0685, "(010)": 0.156, "(110)": 0.153, "(101)": 0.0628, "(011)": 0.149, "(111)": 0.14}}}, "at_0_K": {"Hall_coefficient_1e-10_m3_C": {"r²SCAN": {"equal_mean_free_paths": {"xx": -10.9, "xz": -3.95, "yy": 38.0, "zx": 2.63, "zz": 5.04, "mean": 10.7}, "equal_relaxation_times": {"xx": -3.87, "xz": 8.35, "yy": 12.9, "zx": 1.45, "zz": -16.5, "mean": -2.5}}, "PBEsol": {"equal_mean_free_paths": {"xx": -2.19, "xz": 4.02, "yy": 39.6, "zx": 8.38, "zz": 9.86, "mean": 15.7}, "equal_relaxation_times": {"xx": -0.461, "xz": 11.8, "yy": 18.6, "zx": 5.86, "zz": -11.0, "mean": 2.39}}, "LAK": {"equal_mean_free_paths": {"xx": -6.28, "xz": 0.505, "yy": 42.6, "zx": 1.29, "zz": -4.62, "mean": 10.6}, "equal_relaxation_times": {"xx": -2.39, "xz": 11.9, "yy": 12.1, "zx": -0.486, "zz": -24.9, "mean": -5.06}}, "HSE06": {"equal_mean_free_paths": {"xx": -25.3, "xz": 2.38, "yy": -8.27, "zx": 0.574, "zz": -28.4, "mean": -20.6}, "equal_relaxation_times": {"xx": 6.59, "xz": 27.3, "yy": -18.0, "zx": -15.2, "zz": -64.0, "mean": -25.1}}, "r²SCAN with spin–orbit coupling": {"equal_mean_free_paths": {"xx": 34.0, "xz": 10.4, "yy": 80.8, "zx": -2.05, "zz": 0.324, "mean": 38.4}, "equal_relaxation_times": {"xx": 1.51, "xz": 12.9, "yy": 0.975, "zx": -16.6, "zz": -69.7, "mean": -22.4}}}, "largest_change_of_a_component_with_finer_meshes_and_sheets_in_r²SCAN": {"equal_mean_free_paths": {"1e-10_m3_C": 0.04, "percent_of_the_largest_component": 0.1}, "equal_relaxation_times": {"1e-10_m3_C": 0.074, "percent_of_the_largest_component": 0.4}}}, "copper_calculated_likewise": {"Hall_coefficient_at_295_K_1e-10_m3_C": {"with_the_phonons'_scattering": {"r²SCAN": -0.399, "PBEsol": -0.389, "RPBE": -0.477}, "equal_mean_free_paths": {"r²SCAN": -0.357, "PBEsol": -0.358, "LAK": -0.35, "HSE06": -0.375}, "equal_relaxation_times": {"r²SCAN": -0.452, "PBEsol": -0.453, "LAK": -0.444, "HSE06": -0.472}}, "transverse_magnetoresistance_at_100_T_nm_percent": {"r²SCAN": 0.027, "PBEsol": 0.027, "LAK": 0.027, "HSE06": 0.028}}, "structure_in_r²SCAN": {"conventional_cell": {"lengths_A": [16.3052, 3.6424, 10.4676], "angles_deg": [90.0, 118.78, 90.0]}, "primitive_vectors_A": [[8.1526, -1.8212, 0.0], [8.1526, 1.8212, 0.0], [-5.0399, 0.0, 9.1745]], "fractional_sites": [["Nb", 0.1837, 0.1837, 0.3933], ["Nb", 0.8163, 0.8163, 0.6067], ["Nb", 0.2534, 0.2534, 0.1251], ["Nb", 0.7466, 0.7466, 0.8749], ["Te", 0.1084, 0.1084, 0.8404], ["Te", 0.8916, 0.8916, 0.1596], ["Te", 0.3688, 0.3688, 0.4557], ["Te", 0.6312, 0.6312, 0.5443], ["Te", 0.373, 0.373, 0.8414], ["Te", 0.627, 0.627, 0.1586]]}, "notes_on_the_results": {"doubts": ["The mean Hall coefficient's sign depends on the scattering: r²SCAN's for equal paths is the opposite of that for equal times, and so may be wrong.", "In r²SCAN its bands' parts of the mean Hall coefficient for equal paths nearly cancel, so unequal scattering could change even its sign.", "In r²SCAN its ρλ differs 4.5-fold between directions, so a polycrystal's Hall coefficient can lie far from this mean."]}, "run_times": ["r²SCAN relaxation of the crystal, with a search for lower electronic states, in our DFT code (10 atoms): 1,726 s on 32 vCPUs (Intel Xeon).", "r²SCAN Fermi sheets at 295 K, with their orbits in a magnetic field, in our DFT code (10 atoms): 572 s on 16 vCPUs (Intel Xeon).", "r²SCAN Fermi sheets at 0 K, with their orbits in a magnetic field, in our DFT code, 2 runs (10 atoms): 166 to 398 s each on 16 vCPUs (Intel Xeon).", "PBEsol Fermi sheets at 295 K, with their orbits in a magnetic field, in our DFT code (10 atoms): 199 s on 16 vCPUs (Intel Xeon).", "PBEsol Fermi sheets at 0 K, with their orbits in a magnetic field, in our DFT code (10 atoms): 116 s on 16 vCPUs (Intel Xeon).", "LAK Fermi sheets at 295 K, with their orbits in a magnetic field, in our DFT code (10 atoms): 361 s on 16 vCPUs (Intel Xeon).", "LAK Fermi sheets at 0 K, with their orbits in a magnetic field, in our DFT code (10 atoms): 98 s on 16 vCPUs (AMD EPYC).", "HSE06 Fermi sheets at 295 K, with their orbits in a magnetic field, in our DFT code (10 atoms): 521 s on 16 vCPUs (Intel Xeon).", "HSE06 Fermi sheets at 0 K, with their orbits in a magnetic field, in our DFT code (10 atoms): 431 s on 16 vCPUs (Intel Xeon).", "r²SCAN with spin–orbit coupling Fermi sheets at 295 K, with their orbits in a magnetic field, in our DFT code, in which at least one calculation stopped for want of memory: 835 s on 16 vCPUs (Intel Xeon).", "r²SCAN with spin–orbit coupling Fermi sheets at 295 K, with their orbits in a magnetic field, in our DFT code (10 atoms): 312 s on 16 vCPUs (Intel Xeon).", "r²SCAN with spin–orbit coupling Fermi sheets at 0 K, with their orbits in a magnetic field, in our DFT code (10 atoms): 218 s on 16 vCPUs (AMD EPYC).", "r²SCAN with spin–orbit coupling Fermi sheets at 295 K, for the sum over their triangles, in our DFT code, in which at least one calculation stopped for want of memory (10 atoms): 1,278 s on 16 vCPUs (Intel Xeon).", "r²SCAN with spin–orbit coupling Fermi sheets at 295 K, for the sum over their triangles, in our DFT code (10 atoms): 936 s on 32 vCPUs (AMD EPYC)."]}